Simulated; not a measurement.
{"step": "AlI3* → AlI2* + I*", "covered_by": "Ir*, 16 in the cell, or 15.6 a nm²", "face": "IrAl(110)", "about": "Part of a network of reactions for the thermal atomic layer deposition of IrAl on itself. The slab was cut from the crystal at rev-vdW-DF2's lattice (a = 3.006 Å), and is 6.5 Å thick, with its lowest 50% of atoms held and Al and Ir outermost. In rev-vdW-DF2 it had the lowest surface energy, by only 1 to 3%, of 8 endings of 5 low-index faces that aren't polar, each in its smallest cell, at chemical potentials midway between those of the film's equilibria with its two neighbouring solids. In rev-vdW-DF2's tests of this slab with Cl, CO and an adatom, a finer k-mesh than the energies' moved an energy of adsorption by up to 0.04 eV (2.2%), a wider cell (where the site was the same) by 0.02 eV (1.0%), and more held layers by 0.08 eV (4.1%), where the percentages are of those energies' mean size.", "method": "Plane-wave PAW DFT in our DFT code. rev-vdW-DF2 made the structures and vibrations, from starts that learned potentials proposed, and r²SCAN+rVV10, optB88-vdW and RPBE are single points on those structures. optB88-vdW is close kin to rev-vdW-DF2, so their agreement shows little. RPBE has no dispersion, so it binds large fragments too weakly, to the slab and to each other. A star marks what is adsorbed. Energies are electronic, with no zero-point energy unless they say so. PET-MAD ran with D3 dispersion. The slab is Al32Ir32, with its lowest 32 atoms held, in a cell of 1.02 nm² by 27.5 Å, with a dipole correction. Its k-mesh is 2×2 shifted for structures and 3×3 for energies, which are extrapolated from a Gaussian smearing of 0.2 eV. Each energy had a search for lower electronic states. rev-vdW-DF2's also tested for a magnet, and the other methods have spin only where it found one. In a bond or a structure the slab's atoms are marked (s) and the layer's (l), and z is from the slab's highest atom under the layer alone. Atoms count as bonded within 1.22 times the sum of their covalent radii plus 0.1 Å, and hollows of different stacking aren't told apart. Wavenumbers are with the slab held still, so by the reduced mass the stretch of a bond to one of its atoms is too low, by up to about half where that atom is much the lighter. The layer is held still too, so the stretch of a heavy atom's bond to one of its light atoms can be several times too low. The layer serves as the surface. Its atoms stay near their places in the lowest arrangement found in which all touch the slab, and none of the slab's moves by over about 1.8 Å. Each energy is taken against that layer alone. Whatever the equation names is added to the whole layer. Whether such a layer would form, or last at a process's temperature, isn't tested here. Each reactant and product is at its lowest found, in a cell of its own with the whole layer.", "the_layer_alone_in_rev-vdW-DF2": {"copies_by_their_bonds": {"Ir to 1 Al and 2 Ir": 4, "Ir to 2 Al and 2 Ir": 4, "Ir to 2 Al and 1 Ir": 4, "Ir to 1 Al and 1 Ir": 4}, "contacts_of_bonding_length_between_copies": {"Ir–Ir": 44}}, "search": "The learned potential PET-MAD began 18 scans and 40 guesses with the bonds half made, and refined the lowest. DFT tried 3 of its lowest paths, and a lower one may exist. Moves between sites are taken to be faster than the step.", "known_errors": ["Against 15 barriers of small molecules on Ru, Rh, Ir and NiAl, derived from measurements (three are those of functionals that match molecular beams, one of them RPBE), the mean absolute error was 0.41 eV (46% of the mean size) in rev-vdW-DF2, 0.50 (55%) in r²SCAN+rVV10, 0.35 (39%) in optB88-vdW and 0.16 (18%) in RPBE. On average rev-vdW-DF2 put the 7 from the gas 0.56 eV (77%) too low, the 5 splittings on the surface 0.29 eV (31%) too low and the 3 recombinations 0.28 eV (22%) too high. In rev-vdW-DF2, 29 differences between them of over 0.2 eV (0.87 on average) were 58% off, and 86% had the right sign. So rev-vdW-DF2 missed our pass mark (0.2 eV and 25%, with differences under 50% off and 85% right in sign). RPBE met it. Trends between faces are barely tested. No measured case had a halogen, a precursor or a large ligand, or was on Mo or a silicide.", "In all 26 whole reactions that were checked against tabulated enthalpies (of metal halides, carbonyls and RuO₄), all four methods put the way from the gaseous precursor to the film too far uphill, by a mean 1.6 to 1.9 eV a molecule (47% to 57% of the mean size). Their spread doesn't show this error, and how it's shared among the steps is unknown.", "That check is of clean faces. Among spectators only two values were checked, water's binding among O on Ru and CO's barrier to burning among O on Rh (with 0.44 of a layer, against the measured 0.5), and the mean absolute error was 0.18 eV (20% of the mean size) in rev-vdW-DF2, 0.33 (37%) in r²SCAN+rVV10, 0.18 (21%) in optB88-vdW and 0.27 (30%) in RPBE. These are too few for a pass.", "A lower arrangement may exist. A fragment that is no step's reactant has seldom had such a start.", "Of 161 random states and tops on covered faces, a search twice as long from another seed found one lower by over 0.1 eV for 29 (18%), by 1.12 eV at most, and only a higher one for 25. It found one for 1 of the 2 that had none.", "In 14 random cases with no spin in the narrower cells, VASP's r²SCAN+rVV10 gave the saddles' heights over their two ends within 0.008 eV of this program's on average (1.0% of their mean size), and 0.04 eV at worst."], "outcome": "The top is a saddle that was converged on DFT's forces, with a negative curvature along its mode. DFT relaxations from its two sides gave the structures before and after it. Those could stop at 0.05 eV/Å, so either may be a shelf and no true minimum.", "top_above_the_reactants_eV": {"covered": {"rev-vdW-DF2": 0.29, "r²SCAN+rVV10": 0.34, "optB88-vdW": 0.35, "RPBE": 0.26, "range": "0.09 eV, 29% of their mean size (0.06 eV without RPBE)"}}, "top_above_the_free_molecule_eV": {"covered": {"rev-vdW-DF2": -3.44, "r²SCAN+rVV10": -3.85, "optB88-vdW": -3.29, "RPBE": -1.63, "range": "2.22 eV, 73% of their mean size (0.56 eV without RPBE)", "signs": "agree"}, "clean": {"rev-vdW-DF2": -3.23, "r²SCAN+rVV10": -3.59, "optB88-vdW": -3.14, "RPBE": -1.91}}, "rise_of_the_top_from_the_clean_face_eV": {"rev-vdW-DF2": -0.21, "r²SCAN+rVV10": -0.25, "optB88-vdW": -0.16, "RPBE": 0.27, "range": "0.52 eV, 234% of their mean size (0.09 eV without RPBE)", "signs": "differ, but only by RPBE's"}, "rates": {"about": "By transition-state theory, at kT/h over the highest in free energy of the top and the two sides, with no tunnelling, diffusion or count of equivalent paths. Where two fragments meet, a constant is per site, and is to be multiplied by both coverages. The adsorbate's atoms vibrate harmonically on a rigid slab, with imaginary modes and those under 50 cm⁻¹ raised to that, which understates the entropy of what is loosely bound. They leave out the layer's own vibrations and the entropy of its arrangements. The products apart have no energy here, so no rise to them is counted.", "°C": [200, 300, 400], "forward": {"rev-vdW-DF2_zero_point_change_to_the_top_eV": -0.01, "rev-vdW-DF2_prefactor_over_the_top_at_300_°C_per_s": "2.2e+12", "log10_rate_constant_per_s": {"rev-vdW-DF2": [9.3, 9.9, 10.2], "r²SCAN+rVV10": [8.8, 9.4, 9.9], "optB88-vdW": [8.7, 9.3, 9.8], "RPBE": [9.6, 10.1, 10.4], "range": [0.9, 0.8, 0.6], "range_without_RPBE": [0.6, 0.6, 0.4]}}, "from_the_gas": {"about": "Of an ideal gas that is trapped at every collision, and then either leaves or takes this step, on 15 sites a nm².", "collisions_per_site_and_s_at_10_Pa": [4000.0, 3600.0, 3400.0], "log10_chance_per_collision": {"rev-vdW-DF2": [0.0, 0.0, 0.0], "r²SCAN+rVV10": [0.0, 0.0, 0.0], "optB88-vdW": [0.0, 0.0, 0.0], "RPBE": [0.0, 0.0, 0.0], "range": [0.0, 0.0, 0.0], "range_without_RPBE": [0.0, 0.0, 0.0]}}}, "in_rev-vdW-DF2": {"apart": {"AlI3*": "Al to 2 Ir; I to 1 Ir (×2); I to 3 Ir"}, "along_the_path": {"before": {"eV_against_the_top_on_the_structures_mesh": -0.08, "parting_Al1–I2_Å": 3.04, "bonded": "Al to 4 Ir; I to 2 Ir; I to 1 Ir (×2)"}, "top": {"eV_against_the_top_on_the_structures_mesh": 0.0, "parting_Al1–I2_Å": 3.63, "bonded": "Al to 4 Ir; I to 3 Ir; I to 1 Ir (×2)"}, "after": {"eV_against_the_top_on_the_structures_mesh": -0.02, "parting_Al1–I2_Å": 3.83, "bonded": "Al to 4 Ir; I to 3 Ir; I to 1 Ir (×2)"}}, "at_the_top": {"bonds_to_the_slab_Å": {"Al1–Ir(l)": [2.51, 2.54, 2.56, 2.66], "I2–Ir(l)": [2.69, 2.71, 3.08], "I3–Ir(l)": [2.88], "I4–Ir(l)": [2.78]}, "own_bonds_Å": {"Al1–I3": 2.64, "Al1–I4": 2.75}, "bader_charge_e": 1.12, "bader_charges_e": {"Al1": 1.93, "I2": -0.02, "I3": -0.44, "I4": -0.35}, "work_function_eV": {"the_layer_alone": 5.6, "with_it": 4.95}, "wavenumbers_cm-1": "20i 34 36 45 60 76 85 96 124 198 283 328", "structure_Å": "Al1 0.00 0.00 3.82; I2 2.79 2.19 4.59; I3 -1.40 1.74 5.22; I4 0.01 -2.55 4.87; Ir(l) -1.40 -1.05 2.02; Ir(l) 1.29 -0.98 1.86; Ir(l) 1.42 1.68 2.33; Ir(l) -1.24 1.68 2.34; Ir(l) 2.80 3.98 2.09; Ir(l) 4.10 1.58 2.30; Ir(l) -0.08 -3.38 2.22"}}, "doubts": ["Some of these results are doubtful; see the notes after them."], "notes_on_the_results": {"doubts": ["In rev-vdW-DF2 2 of 6 starts of AlI3* didn't stay as they were. The lowest of those became AlI* + 2 I*, 0.54 eV below the given state, which may be short-lived.", "On PET-MAD 82 of 112 starts of AlI3* broke up, so it may split as it lands. Its state is only the lowest that stayed whole."]}, "run_times": ["a search for a fragment's layers with the learned potential PET-MAD (84 atoms): 1,103 s on 16 vCPUs (AMD EPYC).", "anneals by molecular dynamics, and relaxations with a learned potential, and not DFT (80 atoms): 140 s on one shared H100.", "relaxations with a learned potential, and not DFT (80 atoms): 1 s on one shared H100.", "rev-vdW-DF2 relaxation of a slab in our DFT code, 3 runs (80 atoms): 64 to 182 s each on 16 vCPUs (AMD EPYC).", "rev-vdW-DF2 single point on a slab in our DFT code, with a search for lower electronic states, 4 runs (80 to 84 atoms): 33 to 850 s each on 16 vCPUs (AMD EPYC, Intel Xeon).", "a search for a fragment's poses with the learned potential PET-MAD (84 atoms): 635 s on 16 vCPUs (AMD EPYC).", "a search for a step's saddles with the learned potential PET-MAD (84 atoms): 712 s on 16 vCPUs (Intel Xeon).", "rev-vdW-DF2 search for a saddle and its ends in our DFT code, with the learned potential PET-MAD choosing the steps (84 atoms): 784 s on 16 vCPUs (AMD EPYC).", "r²SCAN+rVV10 single point on a slab in our DFT code, with a search for lower electronic states, 2 runs (80 to 84 atoms): 178 to 196 s each on 16 vCPUs (AMD EPYC, Intel Xeon).", "optB88-vdW single point on a slab in our DFT code, with a search for lower electronic states, 2 runs (80 to 84 atoms): 67 to 84 s each on 16 vCPUs (Intel Xeon).", "RPBE single point on a slab in our DFT code, with a search for lower electronic states, 2 runs (80 to 84 atoms): 39 to 55 s each on 16 vCPUs (AMD EPYC, Intel Xeon).", "rev-vdW-DF2 force constants of an adsorbate by finite differences in our DFT code (84 atoms): 295 s on 16 vCPUs (AMD EPYC)."]}